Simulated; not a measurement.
{"formula": "WO3", "space_group": "P2_1/c", "property": "refractive index and optical absorption", "method": {"name": "r²SCAN by independent particles, moved to HSE06's gap, without excitons, local fields, phonons or spin–orbit coupling", "program": "dft", "known_error": "In our tests on 54 crystals with direct gaps over 1.2 eV, it missed the refractive index measured below the gap by 3% on average, while Abbe numbers were about a quarter too high, and absorption near the edge was often only half the measured."}, "notes": ["If p, d or f levels of W form a band edge, spin–orbit coupling mixes them, which can brighten a weak or forbidden transition, though not one that parity forbids, and can shrink the spread between polarisations.", "The onsets share the error of HSE06's gap. In our tests on 25 oxides of early transition metals to which it gave 2 to 4 eV, HSE06 missed the measured gap, mostly an edge of absorption, by 0.4 eV on average, and was usually too wide.", "The remaining notes are on the crystal's structure and ground state.", "The gap in r²SCAN is typically 20 to 30% too narrow, by our tests."], "structure": {"cell": {"a": 5.285, "b": 5.193, "c": 7.741, "beta": 91.37}, "sites": [["W", "4e", 0.2458, 0.2351, 0.2139], ["O", "4e", 0.0394, 0.5371, 0.2827], ["O", "4e", 0.2482, 0.1848, 0.4941], ["O", "4e", 0.4688, 0.5314, 0.7173]], "relaxed_in": "r²SCAN", "starting_structure": "a calculated one from the Materials Project"}, "values": {"refractive_index_at_long_wavelengths": 2.29, "electronic_permittivity": 5.22, "refractive_index_at_589_nm": 2.39, "refractive_index_at_589_nm_by_polarisation": {"nearly perpendicular to the ab plane": 2.29, "along b": 2.4, "at 5° from a": 2.48}, "birefringence_at_long_wavelengths": 0.148, "birefringence_at_589_nm": 0.188, "abbe_number": 16, "onset_of_direct_absorption_at_1_per_μm_eV": 3.68, "onset_above_band_gap_eV": 0.57, "onset_of_direct_absorption_at_10_per_μm_eV": 4.08, "direct_absorption_at_589_nm_per_μm": 0, "efficiency_of_an_ideal_solar_cell_0.5_μm_thick_by_direct_absorption_percent": 0.8}, "measured": ["Measured on WO3 (phase not stated): electronic permittivity 5 (298 K, evaporated film).", "Measured on WO3 (phase not stated): refractive index 2.2 (film, at 500 nm, effective index, CVD at 400 C on Si(111), as-deposited, ellipsometry).", "Measured on WO3 (phase not stated): refractive index 2.29 (film, at 550 nm, depends on deposition conditions).", "Measured on WO3 (phase not stated): refractive index 2.27 (film, at 550 nm, sputtered at -150 V substrate bias, weakly crystalline).", "Measured on WO3 (amorphous): refractive index 2.5 (film, at 500 nm, effective index, CVD at 200 C on Si(111), as-deposited, possibly off-stoichiometric, ellipsometry).", "Measured on WO3 (phase not stated): refractive index 2 (at 2000 nm, probably evaporated film).", "Measured on WO3 (phase not stated): refractive index 2 (at 2000 nm, thin-film databook value)."], "ground_state": {"method": "r²SCAN", "program": "dft", "energy_above_hull_meV_per_atom": 0, "magnetic_order": "none"}, "notes_on_the_results": {"notes": ["Every transition is moved up by 0.89 eV, which makes the least direct gap 3.11 eV, as in HSE06. That is also its band gap.", "The transition across r²SCAN's least direct gap, at Γ, is forbidden or nearly so: its Kane energy 2|p|²/m is under 0.01 eV. The first transition at that point whose mean Kane energy is 1 eV or more lies 0.96 eV higher.", "Direct absorption that is under 1 per μm, but can still matter in a thick piece, begins at the least direct gap of 3.11 eV.", "Some polarisation reaches 1 per μm at 3.64 eV, and at 3.82 eV all of them do, a spread of 0.18 eV.", "Up to 10 eV, the mean ε₂, smoothed, has peaks of 8.1 at 6.2 eV and 2.9 at 9.1 eV.", "Sunlight (AM1.5G) offers 1.3 mA/cm² above the band gap of 3.11 eV, of which a film 500 nm thick on a mirror, with no reflection at its front, absorbs 0.3. With only the radiative loss of a perfect absorber with that gap, a film's efficiency would be 0.8%."]}, "run_times": {"this_property": ["HSE06 single point with band energies (16 atoms, 48 k-points, bands at 2 k-points): 74 s on 16 vCPUs (AMD EPYC).", "r²SCAN single point with independent-particle optics, 2 runs (16 atoms, 90 k-points): 14 s (1 k-point for the optics, 43 empty bands) and 7.9 min (67 empty bands) on 4 vCPUs (AMD EPYC).", "Together these used 52 vCPU-minutes."]}}